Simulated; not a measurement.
{"step": "SiFI3* → SiI3* + F*", "face": "tetragonal MoSi₂(112)", "about": "Part of a network of reactions for the thermal atomic layer deposition of MoSi2 on itself. The slab was cut from the crystal at rev-vdW-DF2's lattice (a = 3.215, c = 7.867 Å), and is 8.3 Å thick, with its lowest 57% of atoms held and Si outermost. In rev-vdW-DF2 it had the lowest surface energy of 19 endings of 9 low-index faces that aren't polar, each in its smallest cell, at chemical potentials midway between those of the film's equilibria with its two neighbouring solids. In rev-vdW-DF2's tests of this slab with Cl, CO and an adatom, a finer k-mesh than the energies' moved an energy of adsorption by up to 0.02 eV (1.8%), a wider cell (where the site was the same) by 0.03 eV (2.3%), and more held layers by 0.09 eV (7.4%), where the percentages are of those energies' mean size. Its outer atoms shift off their symmetric places, in patterns that lie within 0.02 eV a cell of one another. The film is taken to be this form of the crystal, though it may grow in another, or be amorphous.", "method": "Plane-wave PAW DFT in our DFT code. rev-vdW-DF2 made the structures and vibrations, from starts that learned potentials proposed, and r²SCAN+rVV10, optB88-vdW and RPBE are single points on those structures. optB88-vdW is close kin to rev-vdW-DF2, so their agreement shows little, and RPBE has no dispersion, so it binds large fragments too weakly. A star marks what is adsorbed. Each fragment is alone in its cell on a clean face, where a film that grows is crowded and rough. Energies are electronic, with no zero-point energy unless they say so. The slab is Mo24Si60, with its lowest 48 atoms held, in a cell of 1.24 nm² by 27.5 Å, with a dipole correction. Its k-mesh is 2×2 shifted for structures and 3×3 for energies, which are extrapolated from a Gaussian smearing of 0.2 eV. Each energy had a search for lower electronic states. rev-vdW-DF2's also tested for a magnet, and the other methods have spin only where it found one. Wavenumbers are with the slab held still, so by the reduced mass the stretch of a bond to one of its atoms is too low, by up to about half where that atom is much the lighter. Reactants and products are each at their lowest found, and apart, from runs that aren't among those timed here. For a metal complex that any cycle doses, a whole silane, H2, O2, O3 and N2O, that is only among the forms in which it lands from the gas. Free molecules and solids were relaxed in rev-vdW-DF2 too, in cells and meshes of their own, and each method has one cutoff for them and the slab. Atoms count as bonded within 1.22 times the sum of their covalent radii plus 0.1 Å, and hollows of different stacking aren't told apart.", "search": "The learned potential PET-MAD began 18 scans and 40 guesses with the bonds half made, and refined the lowest, which it also tried at 24 other places. Another learned potential climbed from 32 copies of the lowest tops. A second search began from a low pose of SiFI3* that DFT had relaxed, and DFT also tried pulling that apart. DFT tried 2 of the lowest paths, and a lower one may exist. Moves between sites and conformers are taken to be faster than the step. One calculator jumped between all these structures, which is the likely cause of any warning on its trajectory's energy.", "known_errors": ["Against 15 barriers of small molecules on Ru, Rh, Ir and NiAl, derived from measurements (three are those of functionals that match molecular beams, one of them RPBE), the mean absolute error was 0.41 eV (46% of the mean size) in rev-vdW-DF2, 0.50 (55%) in r²SCAN+rVV10, 0.35 (39%) in optB88-vdW and 0.16 (18%) in RPBE. On average rev-vdW-DF2 put the 7 from the gas 0.56 eV (77%) too low, the 5 splittings on the surface 0.29 eV (31%) too low and the 3 recombinations 0.28 eV (22%) too high. In rev-vdW-DF2, 29 differences between them of over 0.2 eV (0.87 on average) were 58% off, and 86% had the right sign. So rev-vdW-DF2 missed our pass mark (0.2 eV and 25%, with differences under 50% off and 85% right in sign). RPBE met it. Trends between faces are barely tested. No measured case had a halogen, a precursor or a large ligand, or was on Mo or a silicide.", "A random 162 steps were searched again on PET-MAD alone, about three times as hard and from another seed. In rev-vdW-DF2 its top was over 0.1 eV lower (about 14% of a typical barrier) in 24, and that much higher in 11. Only 10 of the lower ones were converged saddles that lead to the products, and those were at most 0.5 eV lower.", "As a test of the program alone, VASP made r²SCAN+rVV10 single points on the same structures for 1099 steps of smaller fragments without spin. Its barriers differed from our DFT code's by a mean 0.004 eV (0.6% of their mean size), and by at most 0.03."], "outcome": "On the lowest proposed path DFT couldn't converge this step's saddle, so the barrier is only an estimate, which may be too high or too low. The top is no stationary point: DFT relaxed it with its reacting coordinates held where PET-MAD's path was highest, and with springs on any other bond within the adsorbate that was about to part. Its distances from the slab were held too, as a first relaxation slid away from that point or was otherwise unsound. ", "in_rev-vdW-DF2": {"apart": {"SiFI3*": "I to 1 Si (×3)", "F*": "F to 1 Si", "SiI3*": "Si to 1 Si"}, "at_the_top": {"bonds_to_the_slab_Å": "none, and the nearest contact is 2.91 Å", "own_bonds_Å": {"F1–Si2": 1.68, "Si2–I3": 2.48, "Si2–I4": 2.44, "Si2–I5": 2.44}, "bader_charge_e": -0.07, "bader_charges_e": {"F1": -0.87, "Si2": 1.98, "I3": -0.37, "I4": -0.36, "I5": -0.45}, "work_function_eV": {"clean": 4.58, "with_it": 4.37}, "largest_move_of_a_slab_atom_Å": 0.15, "wavenumbers_cm-1": "5 14 22 27 36 43 70 75 84 176 188 249 401 402 641", "structure_Å": "F1 0.00 0.00 1.94; Si2 -0.55 -1.25 2.92; I3 1.25 -2.95 3.06; I4 -2.74 -2.27 2.56; I5 -0.71 -0.02 5.02"}}, "notes": ["SiFI3* is taken as it lands from the gas, with no full bond from its Si to the slab. A form with one may be much lower, and may be the one in which it lands on another face."], "run_times": ["a search for a fragment's poses with the learned potential PET-MAD (89 atoms): 812 s on 16 vCPUs (AMD EPYC).", "a search for a step's saddles with the learned potential PET-MAD, 2 runs (89 atoms): 715 to 1,723 s each on 16 vCPUs (AMD EPYC).", "rev-vdW-DF2 search for a saddle and its ends in our DFT code, with the learned potential PET-MAD choosing the steps, 4 runs (89 atoms): 484 to 4,984 s each on 16 vCPUs (AMD EPYC).", "rev-vdW-DF2 relaxation of a slab in our DFT code (84 atoms): 23 s on 16 vCPUs (AMD EPYC).", "rev-vdW-DF2 single point on a slab in our DFT code, with a search for lower electronic states, 3 runs (84 to 89 atoms): 18 to 265 s each on 16 vCPUs (AMD EPYC).", "r²SCAN+rVV10 single point on a slab in our DFT code, with a search for lower electronic states, 2 runs (84 to 89 atoms): 123 to 297 s each on 16 vCPUs (AMD EPYC, Intel Xeon).", "optB88-vdW single point on a slab in our DFT code, with a search for lower electronic states, 2 runs (84 to 89 atoms): 34 to 170 s each on 16 vCPUs (AMD EPYC, Intel Xeon).", "RPBE single point on a slab in our DFT code, with a search for lower electronic states, 2 runs (84 to 89 atoms): 23 to 93 s each on 16 vCPUs (AMD EPYC, Intel Xeon).", "searches for saddles and their ends with a learned potential, and not DFT (89 atoms): 27 s on one shared H100.", "rev-vdW-DF2 relaxation of a held top in our DFT code, with the learned potential PET-MAD choosing the steps, 2 runs (89 atoms): 81 to 91 s each on 16 vCPUs (AMD EPYC).", "rev-vdW-DF2 force constants of an adsorbate by finite differences in our DFT code (89 atoms): 496 s on 16 vCPUs (Intel Xeon)."]}